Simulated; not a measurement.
{"formula": "Ba4Pd3Cu", "space_group": "Pmm2", "property": "optical response and colour of a metal", "method": {"name": "r²SCAN", "program": "dft", "known_error": "In our tests on 21 metals, its reflectance near 633 nm missed the measured one by 4 percentage points in the median, but by 19 to 28 in copper, TiN and AuAl₂, and in an earlier test by 38 in VN."}, "notes": ["The spectrum is that of independent particles, without local fields or spin–orbit coupling. The free electrons' damping isn't calculated, but taken as 0.1 eV. The transitions between bands are smeared by 0.1 eV, and their lifetimes, which would smooth peaks and dips, are left out.", "A reflectance is a flat surface's at normal incidence, and the colour is that of its mirror reflection in daylight. They and ε are means over polarisations. The film is free-standing and has that mean ε, and the sunlight is AM1.5G. The sphere is far smaller than the wavelength, and a value for a range is a mean over photon energy. The dip is the lowest clear local minimum from 390 to 750 nm, and its place is only rough.", "The lowest plasmon is taken as the first energy at which ε₁ rises through zero with an ε₂ under 2, or under 5 if that zero is sharp. The strongest peak of energy loss can lie far higher."], "structure": {"cell": {"a": 4.46, "b": 4.671, "c": 11.955}, "sites": [["Ba", "1a", 0, 0, 0], ["Ba", "1b", 0, 0.5, 0.2818], ["Ba", "1c", 0.5, 0, 0.5039], ["Ba", "1d", 0.5, 0.5, 0.77], ["Pd", "1a", 0, 0, 0.7117], ["Pd", "1b", 0, 0.5, 0.565], ["Pd", "1c", 0.5, 0, 0.1921], ["Cu", "1d", 0.5, 0.5, 0.0868]], "relaxed_in": "r²SCAN", "starting_structure": "a calculated one from the Alexandria database"}, "values": {"unscreened_plasma_energy_of_free_electrons_eV": 2.93, "least_unscreened_plasma_energy_over_polarisations_eV": 2.61, "polarisation_of_plasmon_and_onset": "along b", "lowest_plasmon_eV": 6.08, "interband_onset_eV": null, "reflectance_percent": {"450 nm": 40, "550 nm": 43, "633 nm": 41, "650 nm": 41}, "permittivity_at_633_nm": {"ε1": 2.8, "ε2": 11}, "dip_in_reflectance": {"wavelength_nm": 440, "reflectance_percent": 39}, "interband_ε2": {"0.5 eV": 19, "0.75 eV": 15, "1 eV": 20, "1.25 eV": 19, "1.5 eV": 14, "2 eV": 11, "3 eV": 11, "5 eV": 3.2}, "colour_CIELAB": {"L*": 71, "a*": -1, "b*": 2, "C*": 2}, "sunlight_absorbed_by_an_opaque_piece_percent": 54, "daylight_through_a_10_nm_film_percent": 39, "width_of_hyperbolic_range_eV": 0.0, "absorption_of_a_small_sphere_in_water_um2_per_um3": {"400 to 700 nm": 19, "700 to 1350 nm": 8.1}, "mean_interband_ε2_from_800_to_2500_nm": 17}, "ground_state": {"method": "r²SCAN", "program": "dft", "energy_above_hull_meV_per_atom": 19, "magnetic_order": "none"}, "notes_on_the_results": {"notes": ["The free electrons' plasma energy is 2.93 eV (2.8 along a, 3.3 along b and 2.6 along c). The plasmon is given for light polarised along b, where the crystal conducts best. That polarisation's ε₁ first rises through zero at 0.79 eV, but with an ε₂ of 23 that is too damped to count as a plasmon. The lowest zero that is sharp, or has little loss, is the plasmon at 6.08 eV. By axis, the lowest plasmons are: none under 8 eV (a zero at 0.72 eV is too damped) along a, 6.08 eV (a zero at 0.79 eV is too damped) along b and 6.68 eV (a zero at 0.62 eV is too damped) along c.", "Up to 8 eV, the mean ε₂ of the transitions between bands has local peaks of 20 at 1.1 eV and 2.1 at 7.2 eV. For light polarised along b, the ε₂ of the transitions between bands is already over 1 at 0.3 eV, the lowest energy that is looked at, so no onset is given. A clear window, in which it stays under 1 just above the plasmon, is looked for only where the plasmon lies under 5 eV.", "At 633 nm, by axis, ε is 5.3 + 9.1i along a, −1.3 + 14i along b and 4.2 + 11i along c. Depending on the polarisation, it reflects 34% along a, 50% along b and 38% along c, a contrast of 16 points.", "Between 0.5 and 5 eV, a small sphere of it in water absorbs with its most prominent peak at 4.92 eV, where its cross-section for each volume is 141 μm² per μm³ and ε is −2.1 + 2.3i for the polarisation that absorbs most. The sphere's plasmon needs ε₁ near −3.5 and a small ε₂.", "From 1.10 eV to 2.87 eV, ε₁ is negative for one polarisation and positive for another, and that is the widest of several such stretches. But to count as hyperbolic it has to be larger in size than ε₂ in both, and no such range is 0.05 eV wide. Within that stretch it comes nearest at 2.36 eV, where ε is 4.5 + 11i along a, −4.2 + 9.8i along b and 5.7 + 10i along c."]}, "run_times": {"this_property": ["r²SCAN single point with independent-particle optics (8 atoms, 240 k-points, 103 empty bands): 51 min on 4 vCPUs (AMD EPYC)."]}}